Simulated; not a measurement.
{"formula": "FeScO3", "space_group": "R3c", "property": "shifts of the vibrations at Γ with pressure", "method": {"name": "harmonic modes at Γ, from force constants by displacements in r²SCAN+U, in cells with 2% less and more volume, with the shape and atoms relaxed, in the same magnetic order", "program": "The DFT code, with our own scripts for the modes and their slopes", "known_error": "We haven't tested a magnet's slopes against measurement, but in 14 insulators without moments, half of 62 measured slopes, all under 10 cm⁻¹ per GPa, were met within 0.4."}, "notes": ["A Grüneisen parameter is −d ln ν/d ln V, and a slope is that times the frequency over the bulk modulus, both at zero pressure and 0 K.", "Polar modes are taken at their transverse frequencies.", "In our tests, two codes' Grüneisen parameters differed by up to 0.15 for lines above 170 cm⁻¹, and mostly by up to 0.4 for those from 90 to 150, and none under 90 was compared.", "The remaining notes are on the crystal's structure and ground state.", "The measured crystal that matches it was made under high pressure, and may be only metastable at normal pressure.", "Another structure of this formula, one from the Materials Project in space group P6_3cm, lies 8 meV per atom below the crystal.", "A real form can lie above another if it is made at high pressure or temperature. DFT can also misrank two forms, as r²SCAN puts rutile above anatase, and hcp Co above bcc.", "In our tests on oxides, the gap in r²SCAN with a U missed measured ones by 0.5 eV on average, and was about as often too wide as too narrow.", "r²SCAN+U can choose the wrong magnetic order, or give one to a crystal that really has none."], "values": {"highest_mode_slope_cm-1_per_GPa": 4.3, "highest_mode_gruneisen_parameter": 1.29, "least_gruneisen_parameter_of_modes_from_50_cm-1": 0.76, "modes": [{"frequency_cm-1": 187, "symmetry": "A2", "allowed_in": "neither Raman nor infrared", "gruneisen_parameter": 2.39, "slope_cm-1_per_GPa": 2.3, "kinetic_energy_and_motion": "Fe 59%, Sc 40%"}, {"frequency_cm-1": 236, "symmetry": "E", "allowed_in": "Raman and infrared", "gruneisen_parameter": 2.29, "slope_cm-1_per_GPa": 2.8, "kinetic_energy_and_motion": "Fe 64%, Sc 20%, O 16%"}, {"frequency_cm-1": 250, "symmetry": "A1", "allowed_in": "Raman and infrared", "gruneisen_parameter": 1.58, "slope_cm-1_per_GPa": 2.0, "kinetic_energy_and_motion": "Fe 56%, Sc 38%"}, {"frequency_cm-1": 255, "symmetry": "E", "allowed_in": "Raman and infrared", "gruneisen_parameter": 1.4, "slope_cm-1_per_GPa": 1.9, "kinetic_energy_and_motion": "Fe 45%, Sc 37%, O 18%"}, {"frequency_cm-1": 285, "symmetry": "A1", "allowed_in": "Raman and infrared", "gruneisen_parameter": 1.38, "slope_cm-1_per_GPa": 2.0, "kinetic_energy_and_motion": "O 68%, Sc 28%"}, {"frequency_cm-1": 292, "symmetry": "E", "allowed_in": "Raman and infrared", "gruneisen_parameter": 1.37, "slope_cm-1_per_GPa": 2.1, "kinetic_energy_and_motion": "O 72%, Sc 27%"}, {"frequency_cm-1": 308, "symmetry": "E", "allowed_in": "Raman and infrared", "gruneisen_parameter": 1.21, "slope_cm-1_per_GPa": 1.9, "kinetic_energy_and_motion": "O 68%, Sc 17%, Fe 15%"}, {"frequency_cm-1": 329, "symmetry": "E", "allowed_in": "Raman and infrared", "gruneisen_parameter": 1.18, "slope_cm-1_per_GPa": 2.0, "kinetic_energy_and_motion": "Sc 48%, O 41%; stretches Sc–O"}, {"frequency_cm-1": 360, "symmetry": "A2", "allowed_in": "neither Raman nor infrared", "gruneisen_parameter": 0.76, "slope_cm-1_per_GPa": 1.4, "kinetic_energy_and_motion": "Sc 36%, O 36%, Fe 28%"}, {"frequency_cm-1": 398, "symmetry": "A2", "allowed_in": "neither Raman nor infrared", "gruneisen_parameter": 0.93, "slope_cm-1_per_GPa": 1.9, "kinetic_energy_and_motion": "O 64%, Sc 24%; stretches Sc–O"}, {"frequency_cm-1": 415, "symmetry": "E", "allowed_in": "Raman and infrared", "gruneisen_parameter": 2.15, "slope_cm-1_per_GPa": 4.6, "kinetic_energy_and_motion": "O 84%; stretches Fe–O"}, {"frequency_cm-1": 421, "symmetry": "E", "allowed_in": "Raman and infrared", "gruneisen_parameter": 1.47, "slope_cm-1_per_GPa": 3.2, "kinetic_energy_and_motion": "O 76%; stretches Sc–O and Fe–O"}, {"frequency_cm-1": 458, "symmetry": "A1", "allowed_in": "Raman and infrared", "gruneisen_parameter": 1.89, "slope_cm-1_per_GPa": 4.5, "kinetic_energy_and_motion": "O 95%; stretches Sc–O"}, {"frequency_cm-1": 497, "symmetry": "E", "allowed_in": "Raman and infrared", "gruneisen_parameter": 1.64, "slope_cm-1_per_GPa": 4.2, "kinetic_energy_and_motion": "O 95%; stretches Sc–O"}, {"frequency_cm-1": 507, "symmetry": "A1", "allowed_in": "Raman and infrared", "gruneisen_parameter": 1.55, "slope_cm-1_per_GPa": 4.1, "kinetic_energy_and_motion": "O 99%; stretches Fe–O"}, {"frequency_cm-1": 563, "symmetry": "E", "allowed_in": "Raman and infrared", "gruneisen_parameter": 1.79, "slope_cm-1_per_GPa": 5.2, "kinetic_energy_and_motion": "O 98%; stretches Sc–O and Fe–O"}, {"frequency_cm-1": 590, "symmetry": "A2", "allowed_in": "neither Raman nor infrared", "gruneisen_parameter": 1.17, "slope_cm-1_per_GPa": 3.6, "kinetic_energy_and_motion": "O 100%; stretches Sc–O and Fe–O"}, {"frequency_cm-1": 649, "symmetry": "A2", "allowed_in": "neither Raman nor infrared", "gruneisen_parameter": 1.29, "slope_cm-1_per_GPa": 4.3, "kinetic_energy_and_motion": "O 99%; stretches Fe–O and Sc–O"}], "bulk_modulus_GPa": 193, "percent_change_of_axes_for_1_percent_of_volume": {"a": 0.27, "c": 0.47}}, "structure": {"cell": {"a": 5.202, "c": 13.935}, "sites": [["Fe", "6a", 0, 0, 0], ["Sc", "6a", 0, 0, 0.2113], ["O", "18b", 0.0194, 0.3104, 0.1036]], "relaxed_in": "r²SCAN+U (U = 2.5 eV on Fe)", "starting_structure": "a measured one from the Crystallography Open Database"}, "ground_state": {"method": "r²SCAN+U", "program": "dft", "energy_above_hull_meV_per_atom": 31, "magnetic_order": "antiferromagnetic"}, "notes_on_the_results": {"notes": ["A separate calculation of its harmonic spectrum, by frozen waves, found no imaginary mode at its own wavevectors."]}, "run_times": {"this_property": ["r²SCAN+U relaxation in a fixed cell, 5 runs (10 atoms, 7×7×7 k-mesh, spin-polarised): from 12 s (1 step) to 18 s (4 steps) on 16 vCPUs (AMD EPYC), summing to 74 s.", "r²SCAN+U finite-difference Γ-point phonons with their ground state, 3 runs (10 atoms, 108 k-points, spin-polarised): 82 to 96 s each on 16 vCPUs, summing to 4.5 min.", "Together these used 93 vCPU-minutes."]}}